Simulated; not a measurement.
{"formula": "HfO2", "space_group": "Pca2_1", "property": "a dopant's or impurity's charge states, levels and formation energy", "of": {"defect": "P on Hf's site"}, "series": ["Guests on Hf's site in HfO2 (Pca2_1)", "P on Hf's site in different crystals"], "results": {"r²SCAN": {"method": {"name": "r²SCAN supercell at one k-point, searched from several starting structures in PBEsol, with more supplied afterwards, corrected for its size, and set against HSE06's band edges, with the energies of the states that are stable or nearly so from a larger supercell of 192 atoms", "program": "VASP 6.6.1 for the supercells and the alignment of the band edges, and our DFT code for the host's permittivities, gap in HSE06 and competing phases, with our own scripts for the search, the relaxations and the size correction", "known_error": "As it's run here, 16 levels of single donors were 0.12 eV from measured ones on average, or 39% of their mean depth. It gave no value for 4 more, which may be the harder ones. The tests of the method as it's run here weren't blind: the calculation, and our rules for which values count, were refined after results on those cases had been seen, though nothing was fitted to them. With earlier builds and no larger supercell, a blind test missed our pass mark on 20 donors, whose depths were 0.15 eV from measured ones on average (75% of the mean depth). Formation energies were checked only for 8 interstitial 3d metals in Si, and were 0.43 eV (16%) from measured ones on average, and mostly too low.", "formation_energies": "They are VASP's, all lowered by 0.15 eV, which is our DFT code's difference from it on single points at a charge of +1, each with its own elements. That is because VASP's PAW files here are lighter."}, "values": {"host_band_gap_in_HSE06_eV": 6.08, "stable_charges": [1, -1, -3, -5], "further_charges_may_be_stable": true, "transition_levels": [{"charges": "+1/-1", "above_valence_band_eV": 3.22, "below_conduction_band_eV": 2.87}, {"charges": "-1/-3", "above_valence_band_eV": 4.79, "below_conduction_band_eV": 1.29}, {"charges": "-3/-5", "above_valence_band_eV": 5.2, "below_conduction_band_eV": 0.88}], "formation_energy_with_fermi_level_at_valence_band_top_eV": {"+1": 0.05, "0": 3.58, "-1": 6.49, "-2": 11.68, "-3": 16.08, "-4": 21.73, "-5": 26.48}, "formation_energy_with_fermi_level_in_mid_gap_eV": 3.09, "growth_for_these_energies": {"favours_the_defect": "most", "chemical_potentials_from_elements_at_0_K_eV": {"P": 0.0, "Hf": -4.22}, "in_equilibrium_with": ["elemental P", "solid Hf₂O(PO₄)₂ from the Materials Project"]}}, "bader_charges": {"method": "Bader's partition of r²SCAN's density in our DFT code, on VASP's structures and spins, in units of e. They are usually much smaller than formal charges.", "by_the_cell's_charge": {"+1": {"guest": 3.85, "atom_that_it_replaces": 2.74, "nearest_neighbours": [{"element": "O", "count": 4, "mean_charge": -1.54, "in_the_perfect_crystal": -1.36}]}, "−1": {"guest": 2.3, "atom_that_it_replaces": 2.74, "nearest_neighbours": [{"element": "O", "count": 3, "mean_charge": -1.49, "in_the_perfect_crystal": -1.36}]}, "−3": {"guest": 1.06, "atom_that_it_replaces": 2.74, "nearest_neighbours": [{"element": "O", "count": 2, "mean_charge": -1.48, "in_the_perfect_crystal": -1.36}]}, "−5": {"guest": -0.09, "atom_that_it_replaces": 2.74, "nearest_neighbours": [{"element": "O", "count": 1, "mean_charge": -1.44, "in_the_perfect_crystal": -1.36}]}}}, "second_code": {"method": "Our DFT code repeated the stable states in r²SCAN as single points on VASP's structures and spins, with its own PAW files and its own energies of the elements. It then searched each for a lower electronic state, with the spin free and the atoms held. The structures, the band edges, any change in a larger supercell and any hydrogen-like estimate are taken from the first calculation, so those aren't checked.", "levels_above_valence_band": {"(+1/−1)": {"VASP_eV": 3.22, "dft_eV": 3.22, "difference_as_percent_of_the_gap": 0.1}, "(−1/−3)": {"VASP_eV": 4.79, "dft_eV": 4.81, "difference_as_percent_of_the_gap": 0.2}, "(−3/−5)": {"VASP_eV": 5.2, "dft_eV": 5.22, "difference_as_percent_of_the_gap": 0.3}}, "formation_energy_from_the_elements_in_mid_gap": {"VASP_eV": 7.46, "dft_eV": 7.31, "difference_as_percent": -2.0}, "search_by_charge": {"+1": "It found no state more than 0.05 eV lower.", "−1": "It found no state more than 0.05 eV lower.", "−3": "It found no state more than 0.05 eV lower.", "−5": "It found no state more than 0.05 eV lower."}}, "g0w0": {"method": "Our DFT code ran G₀W₀ from r²SCAN, without spin–orbit coupling, on the host's own cell, with a k-mesh of 3×3×3, and on the defect's closed shells, with the supercell's 96 sites and one k-point. A closed shell's quasiparticle gives the level with the atoms held, and our own code corrects that for the cell's size, taking its charge as a point. VASP's energy of the relaxation that follows is added where an electron leaves, and subtracted where one arrives. A level that takes several electrons at once is the mean of its steps. These levels weren't converged in the cell's size or checked against measurements, and a d or f level can depend strongly on the functional from which G₀W₀ starts.", "host's_gap_eV": 6.45, "levels": {"(−3/−5)": {"r²SCAN's_level_as_percent_of_HSE06's_gap": 86, "no_value_in_G₀W₀": "Some of the charge went to a band."}}}}, "HSE06": {"method": {"name": "HSE06 supercell at one k-point, with the atoms relaxed from where r²SCAN left them after a search in PBEsol, and from the structures that were supplied afterwards, and corrected for its size, with r²SCAN's changes of energy in a larger supercell of 192 atoms", "program": "Our DFT code, after the semilocal runs in VASP 6.6.1, with our own scripts for the search, the relaxations and the size correction", "known_error": "As it's run here, 19 levels of single donors were 0.10 eV from measured ones on average, or 32% of their mean depth. It gave no value for 1 more, which may be the harder ones. The tests of the method as it's run here weren't blind: the calculation, and our rules for which values count, were refined after results on those cases had been seen, though nothing was fitted to them. With an earlier build of VASP, no larger supercell and the atoms held, a blind test missed our pass mark on 20 donors, whose depths were 0.13 eV from measured ones on average (59% of the mean depth)."}, "values": {"host_band_gap_eV": 6.09, "stable_charges": [1, -1, -3, -5], "further_charges_may_be_stable": true, "transition_levels": [{"charges": "+1/-1", "above_valence_band_eV": 3.34, "below_conduction_band_eV": 2.75}, {"charges": "-1/-3", "above_valence_band_eV": 4.96, "below_conduction_band_eV": 1.14}, {"charges": "-3/-5", "above_valence_band_eV": 5.34, "below_conduction_band_eV": 0.75}]}}, "DD-RSH-CAM": {"method": {"name": "DD-RSH-CAM supercell at one k-point, with the atoms relaxed from where r²SCAN left them after a search in PBEsol, and from the structures that were supplied afterwards, and corrected for its size, with r²SCAN's changes of energy in a larger supercell of 192 atoms", "program": "Our DFT code, after the semilocal runs in VASP 6.6.1, with our own scripts for the search, the relaxations and the size correction", "known_error": "As it's run here, 20 levels of single donors were 0.15 eV from measured ones on average, or 50% of their mean depth, and mostly too deep. The tests of the method as it's run here weren't blind: the calculation, and our rules for which values count, were refined after results on those cases had been seen, though nothing was fitted to them. With an earlier build of VASP, no larger supercell and the atoms held, a blind test missed our pass mark on 17 donors, whose depths were 0.19 eV from measured ones on average (79% of the mean depth)."}, "values": {"host_band_gap_eV": 7.12, "stable_charges": [1, -1, -3, -5], "further_charges_may_be_stable": true, "transition_levels": [{"charges": "+1/-1", "above_valence_band_eV": 4.14, "below_conduction_band_eV": 2.98}, {"charges": "-1/-3", "above_valence_band_eV": 5.68, "below_conduction_band_eV": 1.44}, {"charges": "-3/-5", "above_valence_band_eV": 6.04, "below_conduction_band_eV": 1.08}]}}}, "formation_energy_from_the_elements_in_mid_gap": {"about": "The guest comes from its element at 0 K, and any atom that it replaces returns to its own, so no compound limits their chemical potentials. The Fermi level is in the middle of HSE06's gap, and each method has its own lowest charge there. The elements have r²SCAN's structures and magnetic orders in each method, but for weak moments and moves worth under 0.05 eV, and any change that r²SCAN found in a larger supercell is added in each. Unless it's noted otherwise, the r²SCAN and rev-vdW-DF2 values are VASP's, shifted by our DFT code's difference from it on single points in r²SCAN. The HSE06 value comes from the same code and supercells as its levels, with no dispersion forces. The rev-vdW-DF2 value comes from single points in VASP on r²SCAN's structures and spins, at each charge within 0.5 eV of the lowest in r²SCAN. HSE06's and rev-vdW-DF2's formation energies haven't been checked against measurements. The charge in mid-gap is +1 in r²SCAN, +1 in HSE06, −1 in rev-vdW-DF2. HSE06's value rests on elemental Hf, and a hybrid is poorly suited to a metal with partly filled d bands.", "r²SCAN": {"program": "VASP, shifted towards our DFT code", "charge": 1, "energy_eV": 7.31}, "HSE06": {"program": "our DFT code", "charge": 1, "energy_eV": 6.9, "by_charge_with_fermi_level_at_valence_band_top_eV": {"+1": 3.85, "−1": 10.54, "−3": 20.45, "−5": 31.14}}, "rev-vdW-DF2": {"program": "VASP, shifted towards our DFT code", "charge": -1, "energy_eV": 7.11}, "agreement": {"on_the_sign": "they agree", "spread_eV": 0.41, "spread_as_percent_of_the_mean_size": 6}}, "explaining_quantities": {"about": "These are for the first supercell, and the charges that came out stable, except those whose energy is only an estimate. Each functional relaxes from the last one's structure, and stops once it's predicted to gain under 8 meV more (16 in r²SCAN, after its first step), so distances may be a few hundredths of an Å off its own minimum, or still the last one's. One k-point can split bonds that should be equal, by as much as 6% for a soft centre in a narrow gap, and so a splitting of that size doesn't show a real distortion. A guest's move off its site may be false too. Orbitals are Kohn–Sham ones at the supercell's one k-point, which misses the band edges, and count from that functional's own valence-band top with no correction for the cell's charge, so they aren't transition levels. The nearest atoms needn't all be bonded.", "host_band_edges_on_r²SCAN's_structure_with_the_mean_potentials_aligned": {"r²SCAN": {"valence_band_top_eV": 0.0, "conduction_band_bottom_eV": 4.9}, "HSE06": {"valence_band_top_eV": -0.73, "conduction_band_bottom_eV": 5.36}}, "host_static_permittivity_in_r²SCAN_principal_values": [19.2, 22.0, 23.7], "r²SCAN": {"moments_and_shares": "within VASP's atomic spheres", "nearest_atoms_of_the_replaced_atom_Å": {"O": [2.03, 2.11, 2.13, 2.13, 2.14, 2.23, 2.26]}, "by_charge": {"+1": {"nearest_atoms_Å": {"O": [1.55, 1.56, 1.56, 1.58, 2.83, 2.92], "Hf": [3.08]}, "guest_off_its_site_Å": 0.75, "largest_move_of_a_host_atom_Å": 0.84, "the_cell's_moment_μB": 0, "highest_filled_orbital": {"eV": -0.02, "percent_on_the_guest": 0}, "lowest_empty_orbital": {"eV": 4.93, "percent_on_the_guest": 0}}, "-1": {"nearest_atoms_Å": {"O": [1.65, 1.69, 1.71, 2.64, 2.68, 2.79, 2.94]}, "guest_off_its_site_Å": 0.58, "largest_move_of_a_host_atom_Å": 0.34, "the_cell's_moment_μB": 0, "highest_filled_orbital": {"eV": 1.58, "percent_on_the_guest": 38}, "lowest_empty_orbital": {"eV": 4.98, "percent_on_the_guest": 0}}, "-3": {"nearest_atoms_Å": {"O": [1.66, 1.72, 2.76, 2.91, 2.97, 2.97], "Hf": [2.85]}, "guest_off_its_site_Å": 0.98, "largest_move_of_a_host_atom_Å": 1.07, "the_cell's_moment_μB": 0, "highest_filled_orbital": {"eV": 2.9, "percent_on_the_guest": 39}, "lowest_empty_orbital": {"eV": 4.94, "percent_on_the_guest": 1}}, "-5": {"nearest_atoms_Å": {"O": [1.72, 2.4, 2.62, 2.82, 2.92], "Hf": [2.54, 2.67]}, "guest_off_its_site_Å": 1.22, "largest_move_of_a_host_atom_Å": 0.97, "the_cell's_moment_μB": 0, "highest_filled_orbital": {"eV": 3.0, "percent_on_the_guest": 37}, "lowest_empty_orbital": {"eV": 5.02, "percent_on_the_guest": 1}}}}, "HSE06": {"moments_and_shares": "Hirshfeld's and Voronoi's, in our DFT code", "nearest_atoms_of_the_replaced_atom_Å": {"O": [2.03, 2.11, 2.13, 2.13, 2.14, 2.23, 2.25]}, "by_charge": {"+1": {"nearest_atoms_Å": {"O": [1.54, 1.55, 1.55, 1.57, 2.83, 2.93], "Hf": [3.06]}, "guest_off_its_site_Å": 0.76, "largest_move_of_a_host_atom_Å": 0.85, "the_cell's_moment_μB": 0, "highest_filled_orbital": {"eV": -0.01, "percent_on_the_guest": 0}, "lowest_empty_orbital": {"eV": 6.11, "percent_on_the_guest": 0}}, "-1": {"nearest_atoms_Å": {"O": [1.64, 1.68, 1.69, 2.64, 2.69, 2.79, 2.93]}, "guest_off_its_site_Å": 0.58, "largest_move_of_a_host_atom_Å": 0.35, "the_cell's_moment_μB": 0, "highest_filled_orbital": {"eV": 1.89, "percent_on_the_guest": 44}, "lowest_empty_orbital": {"eV": 6.17, "percent_on_the_guest": 0}}, "-3": {"nearest_atoms_Å": {"O": [1.66, 1.71, 2.75, 2.9, 2.95, 2.96], "Hf": [2.85]}, "guest_off_its_site_Å": 0.97, "largest_move_of_a_host_atom_Å": 1.07, "the_cell's_moment_μB": 0, "highest_filled_orbital": {"eV": 3.31, "percent_on_the_guest": 48}, "lowest_empty_orbital": {"eV": 6.11, "percent_on_the_guest": 5}}, "-5": {"nearest_atoms_Å": {"O": [1.71, 2.39, 2.61, 2.82, 2.94], "Hf": [2.56, 2.66]}, "guest_off_its_site_Å": 1.22, "largest_move_of_a_host_atom_Å": 0.98, "the_cell's_moment_μB": 0, "highest_filled_orbital": {"eV": 3.45, "percent_on_the_guest": 48}, "lowest_empty_orbital": {"eV": 6.18, "percent_on_the_guest": 3}}}}, "DD-RSH-CAM": {"moments_and_shares": "Hirshfeld's and Voronoi's, in our DFT code", "nearest_atoms_of_the_replaced_atom_Å": {"O": [2.03, 2.11, 2.12, 2.13, 2.14, 2.23, 2.27]}, "by_charge": {"+1": {"nearest_atoms_Å": {"O": [1.53, 1.53, 1.54, 1.56, 2.87, 2.98], "Hf": [3.06]}, "guest_off_its_site_Å": 0.78, "largest_move_of_a_host_atom_Å": 0.85, "the_cell's_moment_μB": 0, "highest_filled_orbital": {"eV": -0.01, "percent_on_the_guest": 0}, "lowest_empty_orbital": {"eV": 7.15, "percent_on_the_guest": 0}}, "-1": {"nearest_atoms_Å": {"O": [1.62, 1.65, 1.66, 2.67, 2.74, 2.81, 2.98]}, "guest_off_its_site_Å": 0.61, "largest_move_of_a_host_atom_Å": 0.36, "the_cell's_moment_μB": 0, "highest_filled_orbital": {"eV": 2.21, "percent_on_the_guest": 48}, "lowest_empty_orbital": {"eV": 7.2, "percent_on_the_guest": 0}}, "-3": {"nearest_atoms_Å": {"O": [1.64, 1.7, 2.77, 2.93, 2.97, 2.99], "Hf": [2.85]}, "guest_off_its_site_Å": 0.97, "largest_move_of_a_host_atom_Å": 1.08, "the_cell's_moment_μB": 0, "highest_filled_orbital": {"eV": 3.67, "percent_on_the_guest": 49}, "lowest_empty_orbital": {"eV": 7.14, "percent_on_the_guest": 4}}, "-5": {"nearest_atoms_Å": {"O": [1.7, 2.4, 2.62, 2.85, 2.94], "Hf": [2.56, 2.67]}, "guest_off_its_site_Å": 1.21, "largest_move_of_a_host_atom_Å": 0.98, "the_cell's_moment_μB": 0, "highest_filled_orbital": {"eV": 3.77, "percent_on_the_guest": 50}, "lowest_empty_orbital": {"eV": 7.19, "percent_on_the_guest": 3}}}}}, "structure": {"host": {"relaxed_in": "r²SCAN", "relaxed_by": "our DFT code", "cell": {"a": 5.246, "b": 5.03, "c": 5.059}, "sites": [["Hf", "4a", 0.0325, 0.2329, 0], ["O", "4a", 0.1329, 0.4299, 0.3604], ["O", "4a", 0.2322, 0.9611, 0.75]], "starting_structure": "a calculated one from the Materials Project"}, "defect_in_r²SCAN": {"supercell_vectors_Å": [[10.492, 0.0, 0.0], [5.246, -10.06, 0.0], [5.246, 0.0, -10.118]], "the_16_nearest_atoms_from_the_guest_by_charge_Å": {"+1": [["O", -1.14, 0.9, -0.53], ["O", 0.12, -1.35, -0.78], ["O", 0.14, 0.29, 1.53], ["O", 1.36, 0.58, -0.56], ["O", 0.97, -2.11, 1.61], ["O", -1.85, -1.64, 1.55], ["Hf", 1.9, -0.56, -2.36], ["O", 0.17, 0.47, -3.07], ["Hf", 2.33, 2.23, 0.27], ["O", -2.37, -1.87, -1.18], ["Hf", -0.73, 2.15, -2.38], ["O", 0.65, 3.08, -1.03], ["O", -2.42, 1.08, 2.04], ["Hf", 1.93, -0.68, 2.74], ["O", 0.88, 3.04, 1.54], ["O", 2.93, -1.69, -1.02]], "-1": [["O", -0.9, 1.25, -0.6], ["O", 0.36, 0.54, 1.56], ["O", 1.49, 0.47, -0.7], ["O", 1.12, -1.99, 1.31], ["O", -1.72, -1.6, 1.31], ["O", 1.07, -2.13, -1.45], ["O", -1.91, -1.71, -1.43], ["O", -2.27, 1.16, 1.81], ["Hf", 2.1, -0.61, 2.47], ["Hf", 2.48, 2.19, -0.01], ["O", 0.35, 0.44, -3.26], ["Hf", 2.07, -0.63, -2.57], ["Hf", -0.56, 2.19, 2.52], ["Hf", -0.49, 2.16, -2.59], ["O", 0.88, 3.13, -1.3], ["Hf", -2.82, 2.14, 0.01]], "-3": [["O", -1.11, 0.81, -0.92], ["O", 1.42, 0.11, -0.95], ["O", 0.13, -0.23, 2.75], ["Hf", 2.25, 1.75, 0.0], ["O", 1.04, -2.4, 1.28], ["O", -1.81, -2.01, 1.22], ["O", -2.31, 0.73, 1.71], ["Hf", -0.55, 1.65, 2.47], ["O", 0.96, -2.48, -1.51], ["O", 0.71, 2.77, -1.32], ["O", -2.02, -2.07, -1.5], ["O", 1.0, 2.85, 1.26], ["Hf", -0.6, 1.8, -2.68], ["O", 2.75, 0.7, 1.78], ["Hf", 1.98, -1.04, 2.52], ["Hf", -2.9, 1.78, -0.09]], "-5": [["O", -0.67, 0.49, -1.5], ["O", 0.53, -0.38, 2.31], ["Hf", -2.14, 1.36, -0.21], ["O", 2.16, 0.0, -1.49], ["Hf", -0.15, 1.52, 2.18], ["O", -1.42, -2.24, 0.96], ["O", -2.11, 0.73, 1.89], ["Hf", 2.67, 1.48, -0.38], ["O", 1.44, -2.63, 0.95], ["O", 1.45, 2.66, 0.86], ["O", -1.54, -2.29, -1.8], ["O", 1.13, 2.59, -1.71], ["O", -1.21, 2.98, 0.89], ["O", -3.25, -0.15, -1.04], ["Hf", 2.38, -1.21, 2.14], ["Hf", -0.12, 1.58, -3.07]]}}}, "notes": {"on all the methods": ["Charges from +1 to −5 were calculated, in a supercell of 96 atoms whose images lie 10.5 Å apart. There, at one mean-value k-point, away from Γ, VASP relaxed 53 defect structures with PBEsol, and then, with r²SCAN, the best at each charge that the defect held. A relaxation stops, often at its first step in the second functional, once it is predicted to gain under 4 meV more in the first or 8 meV in the second (16 after its first step), and that gain is counted. One that runs out of steps may have up to 50 meV left. The size correction (after Kumagai and Oba) uses a static permittivity of 19 to 24 by axis. Of the structures in PBEsol, 28 began from random distortions, at charges of +1, 0 and −1. Where PBEsol left other forms near the best there, the lowest few were relaxed in r²SCAN too. Last, two in PBEsol began from the best structure of a nearby charge. That stage, with its finds carried to nearby charges, lowered the first supercell's own state by 0.54 eV at +1. Since the first supercell's size can decide between close structures, one more of them, at a charge of +1, was relaxed in r²SCAN in a larger one too. No clearly lower state came of that. After all that, five more structures were supplied, since other runs of ours suggested a lower state or a further stable charge. At −4 there was one that we had relaxed from the same defect's structure in a like crystal. At −2, −3, −4 and −5 there were four that we had relaxed from the structure that was supplied at the next charge. Each was relaxed in r²SCAN in the first supercell and, if it was sound there, in the larger one, which decides. At −2, −3, −4 and −5 it gave the only state that the defect holds by itself in r²SCAN. This study's search in PBEsol hadn't reached −2, −3, −4 and −5.", "Only the nearest neighbours are listed, so longer bonds may be left out.", "Every value leaves out spin–orbit coupling, which in r²SCAN narrows the host's gap by 0.05 eV (1%).", "The host was relaxed with its symmetry kept. On a coarser k-mesh that both codes took, VASP's gap with the supercell's PAW files differs from our DFT code's in HSE06 by −0.092 eV (−1.5%), and in DD-RSH-CAM by −0.169 eV (−2.4%). The conduction-band bottom is set by our DFT code's gap, so depths below it from VASP's cells would change by as much against VASP's own.", "DD-RSH-CAM's share of exact exchange comes from the electronic permittivity in r²SCAN, and wasn't made self-consistent. Fitted to the screening in the random-phase approximation on r²SCAN's bands, its inverse range is 1.53 Å⁻¹.", "The search can still miss a lower structure. In 91 settled defects of a random sample, twelve further random starting structures at each charge that they held lowered the least energy at some Fermi level by over 0.1 eV in 11, in r²SCAN's first supercell. The median of those falls was 0.4 eV (17% of the gap), and the largest 1.9 eV. Counting unstable charges too, 27 of 424 states fell by over 0.1 eV. This record's values include no such further random structures.", "To scale any error here, 0.1 eV is 1.6% of this crystal's gap in HSE06. The tests and other runs of ours that the methods' notes cite mostly used earlier builds of the programs."], "on r²SCAN": ["Aligned by the mean electrostatic potential, HSE06's valence-band top lies 0.73 eV below r²SCAN's, and its conduction-band bottom 0.46 eV above r²SCAN's, whose gap is 4.90 eV with the supercell's settings. Unless it is said below, a deep level stays put while those edges move, so its depth changes by that edge's shift.", "With r²SCAN, VASP also relaxed the states that are stable or nearly so in a larger supercell, of 192 atoms whose images lie 14.3 Å apart, and corrected them likewise. That changed their energies by +0.13 eV at +1, +0.01 eV at 0, −0.03 eV at −1, 0.00 eV at −2, +0.01 eV at −3, +0.06 eV at −4 and −0.30 eV at −5. The results include those changes, while the structures and the relaxation that follows a capture are the first cell's. Any other charge takes the change of the nearest one that was repeated. Counting from the valence-band top, the first cell alone gave (+1/−1) at 3.30 eV; (−1/−3) at 4.78 eV; (−3/−5) at 5.36 eV. A still larger cell might move (−3/−5) and the formation energy by up to as much again, either way.", "The level (+1/−1) takes more than one electron at once (negative U), and there the charge 0 lies 0.31 eV higher. The level (−1/−3) takes more than one electron at once (negative U), and there the charge −2 lies 0.40 eV higher. The level (−3/−5) takes more than one electron at once (negative U), and there the charge −4 lies 0.46 eV higher.", "At a charge of +1, it has 4 O at 1.55 to 1.58 Å, where Hf had 7 O at 2.03 to 2.24 Å (of which 3 O are now 2.83 to 3.24 Å away), and lies 0.8 Å off the site, and one O atom has moved 0.8 Å towards the defect's site. At a charge of −1, it has 3 O at 1.65 to 1.71 Å, where Hf had 7 O at 2.03 to 2.24 Å (of which 4 O are now 2.64 to 2.94 Å away), and lies 0.6 Å off the site. At a charge of −3, it has 2 O at 1.66 to 1.72 Å, where Hf had 7 O at 2.03 to 2.24 Å (of which 5 O are now 2.76 to 3.26 Å away), and lies 1.0 Å off the site, and one O atom has moved 1.1 Å away from the defect's site. At a charge of −5, it has 1 O at 1.72 Å, where Hf had 7 O at 2.03 to 2.24 Å (of which 6 O are now 2.40 to 3.52 Å away), and lies 1.2 Å off the site, and one O atom has moved 1.0 Å away from the defect's site.", "Of that relaxation, 0.33 eV is the correction for the cell's size, mostly for the ions' polarisation beyond it. The motion and its forces are only those within the cell. By the forces that set off that motion, the phonons' mean energy is 80 meV, and so the Huang–Rhys factor is 19. That makes the band 0.81 eV wide at half its height in the cold, and 0.85 eV at 300 K. The two states' parabolas cross 0.48 eV up, which is the classical barrier to capture without light. Any error in HSE06's gap passes into these energies. That isn't among the levels above, since the state at a charge of 0 misses being stable by 0.31 eV where it comes nearest. In that state, with one unpaired electron and 47% of the atoms' spin on one P, it has 3 O at 1.56 to 1.59 Å, where Hf had 7 O at 2.03 to 2.24 Å (of which 4 O are now 2.50 to 3.04 Å away), and lies 0.7 Å off the site. Stiff modes rule the phonons' mean energy, so the Huang–Rhys factor is a lower bound. The electron is taken from its band's edge, though by this method it first traps itself in this crystal, by 0.36 eV, which would lower the zero-phonon line by as much. In our tests of an earlier version of this method in GaN, emission peaks were 0.15 to 0.9 eV too low, or 4 to 26% of its gap.", "At a charge of −5 the correction for the cell's size is 2.0 eV. It takes the charge as a point, and hasn't been tested here at so high a charge, so what rests on that state is less sure than usual. The study stops at a charge of −5, though the defect may have room for more electrons. So a level may be missing, and the formation energy too high where the Fermi level is high.", "O₂ is taken as no richer than at 1000 K and 1 bar, and all else is at 0 K. With the Fermi level less than 0.79 eV below the conduction-band bottom its energy is below zero, so it would form until it had pushed the Fermi level back.", "The size correction reaches 2.0 eV in the first supercell, so the energy at a charge of −5 is less sure. HSE06 often makes so wide a gap too narrow, by a few tenths of an eV or, in the widest, by over 2 eV, so levels may lie further from one edge or both than is given, and one just inside the true gap may be missed. The edges' error also passes into the formation energies of charged states, and of those with a shallow or localised carrier.", "The chemical potentials rest on energies at 0 K in r²SCAN, by our DFT code, of the elements, the host and any competing phases, each relaxed within its symmetry and searched for lower magnetic states in small cells. Those phases were picked from lists of known and predicted crystals by earlier calculations and learned potentials' estimates, so one may have been missed. Unmeasured cells that seem to be only the host with a little of the guest weren't counted."], "on HSE06": ["Our DFT code then relaxed the perfect cell and eight of the defect's structures in HSE06, on the same lattice. The perfect cell's atoms moved by up to 0.01 Å, which gained 0.01 eV, and the defect's structures were given the same moves beforehand. The valence-band top and the gap of 6.09 eV are HSE06's by our DFT code for the crystal's own cell, whose atoms were relaxed likewise, but on a k-mesh and with its symmetry kept. That widened the gap by 0.01 eV.", "At each structure's end our DFT code searched for a lower electronic state, with the net spin free. The atoms were held in that search, so it can miss a state that is lower only once they have moved. For the states that count it found none more than 0.03 eV lower.", "Last, this hybrid relaxed the defect straight from each supplied structure. At −2, −3, −4 and −5 that gave the state that counts, whose gain on relaxing is from there.", "With r²SCAN, VASP also relaxed the states that are stable or nearly so in a larger supercell, of 192 atoms whose images lie 14.3 Å apart, and corrected them likewise. That changed their energies by +0.13 eV at +1, +0.01 eV at 0, −0.03 eV at −1, 0.00 eV at −2, +0.01 eV at −3, +0.06 eV at −4 and −0.30 eV at −5. HSE06 wasn't run in that cell, and its energies at those charges are given the same changes. A still larger cell might move a level by up to as much again, either way. Any other charge takes the change of the nearest one that was repeated.", "As the Fermi level rises through the gap, the defect's charge goes from +1 to −1, then −3, then −5. (+1/−1) lies 3.34 eV above the valence-band top and 2.75 eV below the conduction-band bottom. It takes more than one electron at once (negative U), and there the charge 0 lies 0.45 eV higher. (−1/−3) lies 4.96 eV above the valence-band top and 1.14 eV below the conduction-band bottom. It takes more than one electron at once (negative U), and there the charge −2 lies 0.49 eV higher. (−3/−5) lies 5.34 eV above the valence-band top and 0.75 eV below the conduction-band bottom. It takes more than one electron at once (negative U), and there the charge −4 lies 0.49 eV higher.", "Counting from the valence-band top, the study from r²SCAN's energies, in HSE06's gap of 6.08 eV on r²SCAN's structure, has (+1/−1) at 3.22 eV; (−1/−3) at 4.79 eV; (−3/−5) at 5.20 eV.", "At a charge of +1, it has 4 O at 1.54 to 1.57 Å, where Hf had 7 O at 2.03 to 2.24 Å (of which 3 O are now 2.83 to 3.23 Å away), and lies 0.8 Å off the site, and one O atom has moved 0.8 Å towards the defect's site. At a charge of −3, it has 2 O at 1.66 to 1.71 Å, where Hf had 7 O at 2.03 to 2.24 Å (of which 5 O are now 2.75 to 3.25 Å away), and lies 1.0 Å off the site, and one O atom has moved 1.1 Å away from the defect's site. At a charge of −5, it has 1 O at 1.71 Å, where Hf had 7 O at 2.03 to 2.24 Å (of which 6 O are now 2.39 to 3.52 Å away), and lies 1.2 Å off the site, and one O atom has moved 1.0 Å away from the defect's site.", "The defect's own relaxation in HSE06 gained 0.03 eV at +1, 0.01 eV at 0, 0.03 eV at −1, 0.02 eV at −2, 0.02 eV at −3, 0.02 eV at −4 and 0.03 eV at −5.", "The following capture's numbers are only for information, and aren't settled, since one of its two states isn't counted as stable. At a charge of 0 the defect can capture an electron from the conduction-band bottom, which frees 3.20 eV. The atoms then move, by 2.5 amu^½ Å in mass-weighted distance, and give 1.43 eV to phonons, so the emission peaks at 1.77 eV. Of that relaxation, 0.33 eV is the correction for the cell's size, mostly for the ions' polarisation beyond it. The motion and its forces are only those within the cell. By the forces that set off that motion, the phonons' mean energy is 84 meV, and so the Huang–Rhys factor is 17. That makes the band 0.81 eV wide at half its height in the cold, and 0.85 eV at 300 K. The two states' parabolas cross 0.55 eV up, which is the classical barrier to capture without light. Any error in HSE06's gap passes into these energies. This capture is at the level (0/−1), 2.89 eV above the valence-band top and 3.20 eV below the conduction-band bottom. That isn't among the levels above, since the state at a charge of 0 misses being stable by 0.45 eV where it comes nearest. In that state, with one unpaired electron and 52% of the atoms' spin on one P, it has 3 O at 1.56 to 1.59 Å, where Hf had 7 O at 2.03 to 2.24 Å (of which 4 O are now 2.50 to 3.02 Å away), and lies 0.7 Å off the site.", "At a charge of −5 the correction for the cell's size is 2.5 eV. It takes the charge as a point, and hasn't been tested here at so high a charge, so what rests on that state is less sure than usual. The study stops at a charge of −5, though the defect may have room for more electrons. So a level may be missing where the Fermi level is high.", "HSE06 often makes so wide a gap too narrow, by a few tenths of an eV or, in the widest, by over 2 eV, so levels may lie further from one edge or both than is given, and one just inside the true gap may be missed."], "on DD-RSH-CAM": ["Our DFT code then relaxed the perfect cell and eight of the defect's structures in DD-RSH-CAM, on the same lattice. The perfect cell's atoms moved by up to 0.01 Å, which gained 0.03 eV, and the defect's structures were given the same moves beforehand. The valence-band top and the gap of 7.12 eV are DD-RSH-CAM's by our DFT code for the crystal's own cell, whose atoms were relaxed likewise, but on a k-mesh and with its symmetry kept. That widened the gap by 0.03 eV. DD-RSH-CAM's share of exact exchange falls from 100% at short range to 21% at long range, which is the inverse of the crystal's electronic permittivity, and is half way between at 0.3 Å. Where a band edge is made of d levels whose shell isn't full, DD-RSH-CAM's gap can be far too wide: by 1 to 3 eV in the monoxides from MnO to NiO (Liu et al., 2020, J. Phys.: Condens. Matter 32, 015502). In our tests it is 0.7 eV too wide in TiO₂, whose shell is empty, and in LiCoO₂, whose cobalt has no moment, it is 6.5 eV where HSE06 gives 4.2.", "At each structure's end our DFT code searched for a lower electronic state, with the net spin free. The atoms were held in that search, so it can miss a state that is lower only once they have moved. For the states that count it found none more than 0.03 eV lower.", "Last, this hybrid relaxed the defect straight from each supplied structure. At −2, −3, −4 and −5 that gave the state that counts, whose gain on relaxing is from there.", "With r²SCAN, VASP also relaxed the states that are stable or nearly so in a larger supercell, of 192 atoms whose images lie 14.3 Å apart, and corrected them likewise. That changed their energies by +0.13 eV at +1, +0.01 eV at 0, −0.03 eV at −1, 0.00 eV at −2, +0.01 eV at −3, +0.06 eV at −4 and −0.30 eV at −5. DD-RSH-CAM wasn't run in that cell, and its energies at those charges are given the same changes. A still larger cell might move a level by up to as much again, either way. Any other charge takes the change of the nearest one that was repeated.", "As the Fermi level rises through the gap, the defect's charge goes from +1 to −1, then −3, then −5. (+1/−1) lies 4.14 eV above the valence-band top and 2.98 eV below the conduction-band bottom. It takes more than one electron at once (negative U), and there the charge 0 lies 0.55 eV higher. (−1/−3) lies 5.68 eV above the valence-band top and 1.44 eV below the conduction-band bottom. It takes more than one electron at once (negative U), and there the charge −2 lies 0.55 eV higher. (−3/−5) lies 6.04 eV above the valence-band top and 1.08 eV below the conduction-band bottom. It takes more than one electron at once (negative U), and there the charge −4 lies 0.51 eV higher.", "Counting from the valence-band top, the study from r²SCAN's energies, in HSE06's gap of 6.1 eV, has (+1/−1) at 3.22 eV; (−1/−3) at 4.79 eV; (−3/−5) at 5.20 eV. That puts (+1/−1) 2.87 eV, (−1/−3) 1.29 eV and (−3/−5) 0.88 eV below HSE06's conduction-band bottom.", "At a charge of +1, it has 4 O at 1.53 to 1.56 Å, where Hf had 7 O at 2.03 to 2.25 Å (of which 3 O are now 2.87 to 3.26 Å away), and lies 0.8 Å off the site, and one O atom has moved 0.9 Å towards the defect's site. At a charge of −1, it has 3 O at 1.62 to 1.66 Å, where Hf had 7 O at 2.03 to 2.25 Å (of which 4 O are now 2.67 to 2.98 Å away), and lies 0.6 Å off the site. At a charge of −3, it has 2 O at 1.64 to 1.70 Å, where Hf had 7 O at 2.03 to 2.25 Å (of which 5 O are now 2.77 to 3.27 Å away), and lies 1.0 Å off the site, and one O atom has moved 1.1 Å away from the defect's site. At a charge of −5, it has 1 O at 1.70 Å, where Hf had 7 O at 2.03 to 2.25 Å (of which 6 O are now 2.40 to 3.52 Å away), and lies 1.2 Å off the site, and one O atom has moved 1.0 Å away from the defect's site.", "The defect's own relaxation in DD-RSH-CAM gained 0.06 eV at +1, 0.03 eV at 0, 0.05 eV at −1, 0.03 eV at −2, 0.04 eV at −3, 0.04 eV at −4 and 0.04 eV at −5.", "At a charge of −5 the correction for the cell's size is 2.5 eV. It takes the charge as a point, and hasn't been tested here at so high a charge, so what rests on that state is less sure than usual. The study stops at a charge of −5, though the defect may have room for more electrons. So a level may be missing where the Fermi level is high."]}, "run_times": ["HSE06 single point, with a search for lower states, in our DFT code (96 atoms): 877 s on 8 vCPUs (AMD EPYC).", "HSE06 relaxation, with a search for lower states, in our DFT code (96 atoms): 593 s on 8 vCPUs (AMD EPYC).", "HSE06 band edges of the host in our DFT code (12 atoms): 23 s on 16 vCPUs (AMD EPYC).", "HSE06 relaxation of the host's own cell in our DFT code (12 atoms): 108 s on 8 vCPUs (Intel Xeon).", "HSE06 band edges of the host in our DFT code (12 atoms): 85 s on 8 vCPUs (Intel Xeon).", "HSE06 relaxation, with a search for lower states, in our DFT code, 3 runs (96 atoms): 23 to 29 s each on one H200.", "DD-RSH-CAM single point, with a search for lower states, in our DFT code (96 atoms): 1,168 s on 8 vCPUs (AMD EPYC).", "DD-RSH-CAM relaxation, with a search for lower states, in our DFT code (96 atoms): 1,048 s on 8 vCPUs (AMD EPYC).", "DD-RSH-CAM band edges of the host in our DFT code (12 atoms): 36 s on 16 vCPUs (AMD EPYC).", "DD-RSH-CAM relaxation of the host's own cell in our DFT code (12 atoms): 129 s on 8 vCPUs (AMD EPYC).", "DD-RSH-CAM band edges of the host in our DFT code (12 atoms): 186 s on 8 vCPUs (Intel Xeon).", "DD-RSH-CAM relaxation, with a search for lower states, in our DFT code, 3 runs (96 atoms): 38 to 47 s each on one H200.", "HSE06 relaxation, with a search for lower states, in our DFT code, 5 runs (96 atoms): 25 to 39 s each on one H100.", "HSE06 single point, with a search for lower states, in our DFT code (96 atoms): 13 s on one H200.", "DD-RSH-CAM relaxation, with a search for lower states, in our DFT code, 5 runs (96 atoms): 39 to 61 s each on one H100.", "HSE06 single point of a reference in our DFT code, 2 runs (2 to 4 atoms): 20 to 61 s each on 8 vCPUs (AMD EPYC).", "r²SCAN single point, with a search for lower states, in our DFT code, 5 runs (96 atoms): 81 to 273 s each on 8 vCPUs (AMD EPYC, AMD EPYC 9755, Intel Xeon).", "r²SCAN single point of a reference in our DFT code, 2 runs (2 to 4 atoms): 3 to 7 s each on 8 vCPUs (AMD EPYC).", "G₀W₀ of the host in our DFT code (12 atoms): 14 s on 16 vCPUs (AMD EPYC).", "G₀W₀ of a doped supercell in our DFT code, 2 runs (96 atoms): 151 to 231 s each on 16 vCPUs (AMD EPYC 9755, Intel Xeon 6975P-C)."]}